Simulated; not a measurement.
{"formula": "Y6InSe3S2", "space_group": "C2/m", "property": "optical response and colour of a metal", "method": {"name": "r²SCAN", "program": "dft", "known_error": "In our tests on 21 metals, its reflectance near 633 nm missed the measured one by 4 percentage points in the median, but by 19 to 28 in copper, TiN and AuAl₂, and in an earlier test by 38 in VN."}, "notes": ["The spectrum is that of independent particles, without local fields or spin–orbit coupling. The free electrons' damping isn't calculated, but taken as 0.1 eV. The transitions between bands are smeared by 0.1 eV, and their lifetimes, which would smooth peaks and dips, are left out.", "A reflectance is a flat surface's at normal incidence, and the colour is that of its mirror reflection in daylight. They and ε are means over polarisations. The film is free-standing and has that mean ε, and the sunlight is AM1.5G. The sphere is far smaller than the wavelength, and a value for a range is a mean over photon energy.", "The lowest plasmon is taken as the first energy at which ε₁ rises through zero with an ε₂ under 2, or under 5 if that zero is sharp. The strongest peak of energy loss can lie far higher. Over 8 eV ε₁ often grazes zero, so the plasmon can be many eV wide, and another zero could have counted. Its energy hasn't been tested against measurement."], "values": {"unscreened_plasma_energy_of_free_electrons_eV": 3.38, "least_unscreened_plasma_energy_over_polarisations_eV": 2.5, "polarisation_of_plasmon_and_onset": "in the direction in which the crystal conducts best", "lowest_plasmon_eV": 12.24, "interband_onset_eV": null, "reflectance_percent": {"450 nm": 31, "550 nm": 38, "633 nm": 45, "650 nm": 47}, "permittivity_at_633_nm": {"ε1": -2.2, "ε2": 7.5}, "interband_ε2": {"0.5 eV": 48, "0.75 eV": 28, "1 eV": 15, "1.25 eV": 15, "1.5 eV": 12, "2 eV": 7.3, "3 eV": 5.2, "5 eV": 6.0}, "plasmonic_quality_−ε1/ε2_at_633_nm": 0.29, "colour_CIELAB": {"L*": 69, "a*": 4, "b*": 10, "C*": 11}, "sunlight_absorbed_by_an_opaque_piece_percent": 49, "daylight_through_a_10_nm_film_percent": 52, "width_of_hyperbolic_range_eV": 0.0, "absorption_of_a_small_sphere_in_water_um2_per_um3": {"400 to 700 nm": 32, "700 to 1350 nm": 11}, "mean_interband_ε2_from_800_to_2500_nm": 21}, "structure": {"cell": {"a": 17.891, "b": 4.007, "c": 8.304, "beta": 104.03}, "sites": [["Y", "4i", 0.1691, 0, 0.1002], ["Y", "4i", 0.1722, 0, 0.572], ["Y", "4i", 0.4953, 0, 0.7391], ["In", "2a", 0, 0, 0], ["Se", "2c", 0, 0, 0.5], ["Se", "4i", 0.3335, 0, 0.1699], ["S", "4i", 0.331, 0, 0.6625]], "relaxed_in": "r²SCAN", "starting_structure": "a calculated one from the Alexandria database"}, "ground_state": {"method": "r²SCAN", "program": "dft", "energy_above_hull_meV_per_atom": 48, "magnetic_order": "none"}, "notes_on_the_results": {"notes": ["The free electrons' plasma energy is 3.38 eV (3.8 at 26° from a, 3.7 along b and 2.5 at 12° from c). The plasmon is given for light polarised in the direction in which the crystal conducts best. That polarisation's ε₁ first rises through zero at 2.05 eV, but with an ε₂ of 7.5 that is too damped to count as a plasmon. The lowest zero that is sharp, or has little loss, is the plasmon at 12.24 eV.", "For light polarised in the direction in which the crystal conducts best, the ε₂ of the transitions between bands is already over 1 at 0.3 eV, the lowest energy that is looked at, so no onset is given. A clear window, in which it stays under 1 just above the plasmon, is looked for only where the plasmon lies under 5 eV.", "At 633 nm, depending on the polarisation, the reflectance runs from 40 to 48%, a contrast of 9 points by the unrounded values.", "Between 0.5 and 5 eV, a small sphere of it in water absorbs with its most prominent peak at 3.12 eV, where its cross-section for each volume is 41 μm² per μm³ and ε is 0.03 + 5.2i for the polarisation that absorbs most. The sphere's plasmon needs ε₁ near −3.5 and a small ε₂.", "From 2.06 eV to 2.80 eV, ε₁ is negative for one polarisation and positive for another, and that is the widest of several such stretches. But to count as hyperbolic it has to be larger in size than ε₂ in both, and no such range is 0.05 eV wide. Within that stretch it comes nearest at 2.20 eV, where ε is −1.8 + 5.3i along b and 0.52 + 7.6i at 26° from a."]}, "run_times": {"this_property": ["r²SCAN single point with independent-particle optics (12 atoms, 240 k-points, 120-point k-mesh for the optics, 181 bands, k·p interpolation between the k-points): 64 s on 16 vCPUs (AMD EPYC)."]}}